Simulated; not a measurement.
{"formula": "Y4Te2SeS4", "space_group": "C2/m", "property": "Bader charges", "method": {"name": "r²SCAN+rVV10, with Bader's analysis of the density", "program": "our DFT code", "known_error": "In our tests on over 100 crystals, our DFT code's and VASP's mean charges of an element differed by 0.01 e in the median, and by about 0.3 e at most, in perchlorates, where our DFT code's match a calculation with all the electrons."}, "notes": ["A Bader charge is not an oxidation state: in a salt it's usually smaller, and in an alloy it also counts how the atoms share the space.", "Our own script averages the atoms' charges, and gives any maximum of the density on a bond between two like atoms of a non-metal or metalloid to those atoms.", "The values leave out spin–orbit coupling.", "The remaining notes are on the crystal's structure and ground state.", "The gap in r²SCAN+rVV10 is typically 20 to 30% too narrow, by our tests."], "values": {"mean_charges_e": {"Y": 1.99, "Te": -0.63, "Se": -1.34, "S": -1.34}, "mean_basin_volumes_Å3": {"Y": 14.9, "Te": 38.9, "Se": 39.5, "S": 28.6}}, "structure": {"cell": {"a": 6.665, "b": 13.548, "c": 6.665, "beta": 104.45}, "sites": [["Y", "8j", 0.2492, 0.3429, 0.7493], ["Te", "4i", 0.3673, 0, 0.6321], ["Se", "2a", 0, 0, 0], ["S", "4g", 0, 0.2868, 0], ["S", "4h", 0, 0.2128, 0.5]], "relaxed_in": "r²SCAN+rVV10", "starting_structure": "a calculated one, made by putting other elements into a structure from the Materials Project or the Crystallography Open Database and relaxing it with the learned potential PET-OMat"}, "ground_state": {"method": "r²SCAN+rVV10", "program": "our DFT code", "energy_above_hull_meV_per_atom": 11, "magnetic_order": "none"}, "run_times": {"this_property": ["Our DFT code, r²SCAN+rVV10 single point with Bader charges (11 atoms, 135 k-points): 15 s on 16 vCPUs (AMD EPYC)."]}}